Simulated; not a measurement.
{"formula": "InGa3As4", "space_group": "P-43m", "property": "Pockels effect", "method": {"name": "r²SCAN perturbation theory for χ⁽²⁾, the Raman tensors and the Born charges, and r²SCAN+rVV10 finite displacements for the vibrations at Γ, in a clamped cell at 0 K and at low optical frequency", "program": "The DFT code, with our own scripts for combining those by Veithen, Gonze and Ghosez's formula", "known_error": "The error of these figures isn't known, since our tests against measurement counted no such run."}, "notes": ["A direction in square brackets is a lattice vector's."], "caution": "Some of these results are doubtful; see the notes after them.", "values": {"largest_r_pm_per_V": null, "largest_n3r_pm_per_V": null, "largest_n3r_over_the_permittivity_along_the_field_pm_per_V": null}, "structure": {"cell": {"a": 5.757}, "sites": [["In", "1a", 0, 0, 0], ["Ga", "3c", 0, 0.5, 0.5], ["As", "4e", 0.2596, 0.2596, 0.2596]], "relaxed_in": "r²SCAN+rVV10", "starting_structure": "an ordered model of a disordered alloy, made by putting other elements into a structure from the Materials Project or the Crystallography Open Database and relaxing it with the learned potential PET-OMat"}, "ground_state": {"method": "r²SCAN+rVV10", "program": "dft", "energy_above_hull_meV_per_atom": 20, "magnetic_order": "none"}, "notes_on_the_results": {"notes": ["This run failed a check, so its figures are only in these notes, as calculated, and aren't given as values. In r²SCAN+rVV10 the least direct gap is only 0.62 eV, which is too small for us to rely on a response of third order.", "The electrons' response keeps r²SCAN's own gap, which is about 0.6 eV on its k-mesh, though a mesh can miss the band edges. The cell is clamped, as above its acoustic resonances, so the part that a piezoelectric strain adds is left out.", "r in pm/V, with its electrons' and its ions' parts in brackets, and x, y and z along a, b and c: r₄₁ = −2.43 (−3.73, +1.30), and symmetry gives the rest.", "The largest coefficient for any polarisation of the light and direction of the field is 2.81 pm/V, for light polarised along [111] and a field along [111]. The clamped permittivity along that field is 14.3.", "Of that coefficient, taken as positive, the electrons give +4.31 pm/V and the ions −1.50. The ions' largest part comes from the vibration at 255 cm⁻¹ (−1.37 pm/V, with its kinetic energy 51% on Ga and 48% on As).", "The electrons' refractive index n at low frequency is 3.472. A field E changes the refractive index n by −n³rE/2.", "The product n³r reaches 118 pm/V, for about the same light and field as r.", "The ratio of n³r to the clamped permittivity along the field reaches 8.22 pm/V, for about the same light and field as r.", "The remaining notes are on the crystal's structure and ground state.", "At its size, the gap in r²SCAN+rVV10 is typically 20 to 40% too narrow, by our tests, and can be under half the real one."]}, "run_times": {"this_property": ["r²SCAN DFPT Raman tensors and χ⁽²⁾ with their ground state (8 atoms, 4×4×4 k-mesh, 9×9×9 k-mesh for the density and further k-points of its own for the field's response): 2.9 min on 16 vCPUs (AMD EPYC).", "r²SCAN+rVV10 finite-difference Γ-point phonons with their ground state (8 atoms, 256 k-points): 28 s on 16 vCPUs (AMD EPYC).", "r²SCAN DFPT permittivity and Born charges with their ground state (8 atoms, 256 k-points, 256-point k-mesh for the density and further k-points of its own for the field's response): 20 s on 16 vCPUs (AMD EPYC).", "Together these used 59 vCPU-minutes."]}}